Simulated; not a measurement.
{"formula": "La5GeBi4", "space_group": "I4/m", "property": "orbital make-up of the electronic states", "method": {"name": "r²SCAN+rVV10, with Löwdin's projections of the states", "program": "our DFT code", "known_error": "In our tests on 61 crystals, our DFT code and VASP agreed within 0.05 eV on a centre and 1 point on a share nine times in ten, but another choice of orbitals often changes a share by 10 to 60% of itself, and typically moves a centre by 0.1 eV, or by 0.3 for an early metal's d and 0.7 for a metal's p."}, "notes": ["Our DFT code projects the states on free atoms' orbitals, made orthogonal by Löwdin's method, and our own script averages over energy, so counts and shares are approximate.", "A shell's centre is the mean energy of the middle 80% of its filled states, over all its element's atoms, and its marks are the means around their 10% and 90% points. Its count includes its share of the bonds, so a formally empty shell has one too.", "Energies are from the Fermi level, and states are counted down to −12 eV, or −17 for La 5d, Ge 4s, Ge 4p, Bi 6s and Bi 6p. A shell may have gaps between its marks, so its centre is a mean and needn't be a level. Weight in a distant band can pull a mark far out, and the centre too.", "Densities of states are of both spins, and are converged to about 5%, except beside narrow peaks and in dips. Those at the Fermi level are averaged over about 0.1 eV, so beside a steep edge they take in its tail.", "The rest of the states lies in shells that aren't named, such as most elements' outer s, or in no orbital, as between the atoms. Most metals' empty p shells aren't projected on, so their neighbours' counts and shares take in part of that weight.", "The d shell of La is wide enough to take in part of the neighbours' states, so its weight in the filled states and at the Fermi level can be too high.", "The f shell of La is empty in the free atom, so its count is mixed in from other states, and its weight in the filled states and at the Fermi level depends much on the projection.", "These states are calculated without spin–orbit coupling, which would split Bi 6p."], "caution": "The crystal's structure or ground state is in some doubt; see the notes after the results.", "structure": {"cell": {"a": 10.346, "c": 6.559}, "sites": [["La", "2a", 0, 0, 0], ["La", "8h", 0.2112, 0.4027, 0], ["Ge", "2b", 0, 0, 0.5], ["Bi", "8h", 0.0954, 0.698, 0]], "relaxed_in": "r²SCAN+rVV10", "starting_structure": "a calculated one from the Alexandria database"}, "values": {"filled_shells": {"La 5d": {"electrons_per_atom": 2.0, "centre_eV": null, "lower_mark_eV": null, "upper_mark_eV": -0.4}, "La 4f": {"electrons_per_atom": 0.1, "centre_eV": -0.8, "lower_mark_eV": -3.4, "upper_mark_eV": -0.1}, "Ge 4s": {"electrons_per_atom": 1.5, "centre_eV": -7.0, "lower_mark_eV": -7.1, "upper_mark_eV": -6.7}, "Ge 4p": {"electrons_per_atom": 3.1, "centre_eV": -0.68, "lower_mark_eV": -3.0, "upper_mark_eV": -0.2}, "Bi 6s": {"electrons_per_atom": 1.6, "centre_eV": -9.93, "lower_mark_eV": -10.2, "upper_mark_eV": -9.7}, "Bi 6p": {"electrons_per_atom": 3.7, "centre_eV": -1.42, "lower_mark_eV": -2.7, "upper_mark_eV": -0.5}}, "states_at_the_fermi_level_per_eV_per_atom": 0.55, "mean_states_per_eV_per_atom_in_ranges_from_the_fermi_level": {"−1.5 to 0 eV": 1.32, "−0.3 to 0 eV": 0.78, "0 to 0.3 eV": 0.28, "0 to 1.5 eV": 0.25}, "shares_at_the_fermi_level_percent": {"Bi 6p": 32, "Ge 4p": 29, "La 5d": 27, "La 4f": 9, "the rest": 3}, "states_at_the_fermi_level_per_eV_per_atom_of_its_element": {"La 5d": 0.3, "La 4f": 0.1, "Ge 4s": 0.003, "Ge 4p": 1.61, "Bi 6s": 0.003, "Bi 6p": 0.44}}, "ground_state": {"method": "r²SCAN+rVV10", "program": "our DFT code", "energy_above_hull_meV_per_atom": 66, "magnetic_order": "none"}, "notes_on_the_results": {"notes": ["Part of La 5d lies far down, among the s bands, which pull its lower mark down to −6.8 eV, and can pull its centre too, which comes out at −1.47 eV, so neither is given as a value.", "Within 1.5 eV of the Fermi level the density of states, per eV and atom and averaged over about 0.1 eV, is highest (2.06) at −1.30 eV. It stays above half of that from −1.48 to −0.43 eV. Within 1.5 eV of the Fermi level it is lowest (0.092) at +0.45 eV.", "The remaining notes are on the crystal's structure and ground state.", "Spin–orbit coupling takes the ground state's density of states at the Fermi level from 0.55 to 0.40 per eV per atom. So large a change may come from a sharp peak, and is then unreliable."]}, "run_times": {"this_property": ["Our DFT code, r²SCAN+rVV10 single point with density of states (10 atoms, 7×7×7 k-mesh, 12×12×12 k-mesh for the density of states): 80 s on 16 vCPUs (AMD EPYC)."]}}